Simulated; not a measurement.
{"formula": "Ag2GaS3", "space_group": "Imm2", "property": "optical response and colour of a metal", "method": {"name": "r²SCAN", "program": "dft", "known_error": "In our tests on 21 metals, its reflectance near 633 nm missed the measured one by 4 percentage points in the median, but by 19 to 28 in copper, TiN and AuAl₂, and in an earlier test by 38 in VN."}, "notes": ["The spectrum is that of independent particles, without local fields or spin–orbit coupling. The free electrons' damping isn't calculated, but taken as 0.1 eV. The transitions between bands are smeared by 0.1 eV, and their lifetimes, which would smooth peaks and dips, are left out.", "A reflectance is a flat surface's at normal incidence, and the colour is that of its mirror reflection in daylight. They and ε are means over polarisations. The film is free-standing and has that mean ε, and the sunlight is AM1.5G. The sphere is far smaller than the wavelength, and a value for a range is a mean over photon energy. The dip is the lowest clear local minimum from 390 to 750 nm, and its place is only rough.", "r²SCAN puts the filled d bands of Ag too high, so any transitions from them begin too low, in a true metal by some tenths of an eV.", "The lowest plasmon is taken as the first energy at which ε₁ rises through zero with an ε₂ under 2, or under 5 if that zero is sharp. The strongest peak of energy loss can lie far higher."], "structure": {"cell": {"a": 3.728, "b": 11.757, "c": 5.988}, "sites": [["Ag", "4d", 0, 0.3362, 0], ["Ga", "2a", 0, 0, 0.0177], ["S", "2b", 0, 0.5, 0.2877], ["S", "4d", 0, 0.159, 0.231]], "relaxed_in": "r²SCAN", "starting_structure": "a calculated one from the Alexandria database"}, "values": {"unscreened_plasma_energy_of_free_electrons_eV": 1.94, "least_unscreened_plasma_energy_over_polarisations_eV": 1.55, "polarisation_of_plasmon_and_onset": "along a", "lowest_plasmon_eV": 1.71, "interband_onset_eV": null, "width_of_clear_window_above_plasmon_eV": 0.0, "reflectance_percent": {"450 nm": 16, "550 nm": 10, "633 nm": 11, "650 nm": 11}, "permittivity_at_633_nm": {"ε1": 2.7, "ε2": 0.84}, "dip_in_reflectance": {"wavelength_nm": 700, "reflectance_percent": 9}, "interband_ε2": {"0.5 eV": 17, "0.75 eV": 24, "1 eV": 6.6, "1.25 eV": 3.5, "1.5 eV": 0.7, "2 eV": 0.74, "3 eV": 1.5, "5 eV": 6.8}, "colour_CIELAB": {"L*": 39, "a*": 3, "b*": -13, "C*": 14}, "sunlight_absorbed_by_an_opaque_piece_percent": 70, "daylight_through_a_10_nm_film_percent": 91, "width_of_hyperbolic_range_eV": 0.17, "absorption_of_a_small_sphere_in_water_um2_per_um3": {"400 to 700 nm": 4.0, "700 to 1350 nm": 21}, "mean_interband_ε2_from_800_to_2500_nm": 11}, "ground_state": {"method": "r²SCAN", "program": "dft", "energy_above_hull_meV_per_atom": 75, "magnetic_order": "none"}, "notes_on_the_results": {"notes": ["The free electrons' plasma energy is 1.94 eV (2.4 along a, 1.8 along b and 1.6 along c). The plasmon is given for light polarised along a, where the crystal conducts best. That polarisation's ε₁ first rises through zero at 0.40 eV, but with an ε₂ of 17 that is too damped to count as a plasmon. The lowest zero that is sharp, or has little loss, is the plasmon at 1.71 eV. By axis, the lowest plasmons are: 1.71 eV (a zero at 0.40 eV is too damped) along a, 1.43 eV (a zero at 0.53 eV is too damped) along b and 1.42 eV along c.", "Up to 8 eV, the mean ε₂ of the transitions between bands has local peaks of 31 at 0.6 eV, 0.88 at 1.9 eV and 7.5 at 7.5 eV. For light polarised along a, the ε₂ of the transitions between bands is already over 1 at 0.3 eV, the lowest energy that is looked at, so no onset is given. But it falls under 1 higher up. Counting only energies below 5 eV, it stays there longest from 2.06 eV, and that stretch ends at 2.86 eV. It is over 1 at the plasmon, so no clear window, in which it would stay under 1, opens there.", "Between 0.5 and 5 eV, a small sphere of it in water absorbs with its most prominent peak at 1.52 eV, where its cross-section for each volume is 53 μm² per μm³ and ε is −3.3 + 1.0i for the polarisation that absorbs most. The sphere's plasmon needs ε₁ near −3.5 and a small ε₂.", "From 1.47 eV to 1.64 eV the crystal is hyperbolic: ε₁ is negative for one polarisation and positive for another, and in both larger in size than ε₂. The loss matters least at 1.53 eV, where ε is −3.1 + 0.98i along a, 1.2 + 0.35i along b and 1.4 + 0.72i along c. Its lower end is set by the positive ε₁, and just beyond it ε is 0.41 + 0.53i along b. Its upper end is set by the negative ε₁, and just beyond it ε is −0.81 + 0.88i along a."]}, "run_times": {"this_property": ["r²SCAN single point with independent-particle optics (6 atoms, 480 k-points, 240-point k-mesh for the optics, 73 bands, k·p interpolation between the k-points): 41 s on 4 vCPUs (AMD EPYC)."]}}